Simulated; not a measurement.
{"formula": "C19H16O2", "space_group": "P-1", "property": "band gap", "method": {"name": "HSE06, without phonons or spin–orbit coupling, but for the values that name the coupling", "program": "dft", "known_error": ""}, "notes": ["HSE06's band edges were sought on its k-mesh, at points where the ground state's bands lie at or near their edges, and where its own levels pointed to a narrower gap. So a place that symmetry doesn't fix is usually taken from those bands, and is only rough.", "Coordinates of k are in the reciprocal axes of the conventional cell."], "structure": {"cell": {"a": 8.571, "b": 8.842, "c": 10.808, "alpha": 110.94, "beta": 100.54, "gamma": 108.73}, "sites": [["C", "2i", 0.0583, 0.2301, 0.3398], ["C", "2i", 0.0533, 0.0547, 0.8645], ["C", "2i", 0.0868, 0.1018, 0.2376], ["C", "2i", 0.1131, 0.8012, 0.6627], ["C", "2i", 0.1566, 0.3525, 0.6755], ["C", "2i", 0.2049, 0.3939, 0.4515], ["C", "2i", 0.2235, 0.0848, 0.8667], ["C", "2i", 0.2188, 0.553, 0.0956], ["C", "2i", 0.2256, 0.4897, 0.1958], ["C", "2i", 0.2531, 0.9568, 0.7659], ["C", "2i", 0.2709, 0.4231, 0.5977], ["C", "2i", 0.2714, 0.8028, 0.0247], ["C", "2i", 0.2707, 0.735, 0.1335], ["C", "2i", 0.2858, 0.2819, 0.6427], ["C", "2i", 0.284, 0.6076, 0.339], ["C", "2i", 0.2958, 0.5463, 0.4467], ["C", "2i", 0.3262, 0.8512, 0.2764], ["C", "2i", 0.333, 0.7894, 0.3777], ["C", "2i", 0.4095, 0.6067, 0.6738], ["H", "2i", 0.0193, 0.2705, 0.6144], ["H", "2i", 0.0281, 0.1519, 0.9432], ["H", "2i", 0.135, 0.7006, 0.5839], ["H", "2i", 0.1451, 0.7307, 0.9396], ["H", "2i", 0.1859, 0.4483, 0.7823], ["H", "2i", 0.2192, 0.1273, 0.2374], ["H", "2i", 0.1745, 0.459, -0.0146], ["H", "2i", 0.192, 0.3495, 0.164], ["H", "2i", 0.2394, 0.1497, 0.5571], ["H", "2i", 0.3021, 0.9449, 0.0697], ["H", "2i", 0.3325, 0.2057, 0.9482], ["H", "2i", 0.3853, 0.9772, 0.7681], ["H", "2i", 0.3664, 0.9929, 0.3094], ["H", "2i", 0.3686, 0.7834, 0.9753], ["H", "2i", 0.3765, 0.8823, 0.4879], ["H", "2i", 0.4048, 0.3256, 0.7268], ["O", "2i", 0.4203, 0.6763, 0.579], ["O", "2i", 0.5035, 0.6929, 0.7951]], "relaxed_in": "r²SCAN+rVV10", "starting_structure": "a measured one from the Crystallography Open Database"}, "values": {"band_gap_eV": 3.93, "gap_type": "indirect", "valence_top_at": "zone-boundary point k = (0, 0.5, −0.5)", "conduction_bottom_at": "zone-boundary point k = (0.5, 0, 0)", "least_direct_gap_eV": 3.98, "least_direct_gap_at": "near k = (0.19, −0.6, 0.23)", "band_gap_with_spin_orbit_eV": 3.93}, "ground_state": {"method": "r²SCAN+rVV10", "program": "dft", "energy_above_hull_meV_per_atom": 193, "band_gap_eV": 3.16, "magnetic_order": "none"}, "notes_on_the_results": {"notes": ["Spin–orbit coupling doesn't change the gap in r²SCAN on this structure, and so is taken not to change HSE06's.", "The remaining notes are on the crystal's structure and ground state.", "Its volume ends 7% smaller than in the measured structure from which it began. The calculation leaves out thermal and zero-point expansion."]}, "run_times": {"this_property": ["HSE06 single point with band energies (74 atoms, 12 k-points, bands at 8 k-points): 46 s on 32 vCPUs (Intel Xeon).", "r²SCAN single point, 2 runs (74 atoms): 17 s (18 k-points) and 44 s (72 k-points) on 16 vCPUs (Intel Xeon).", "r²SCAN single point with band energies, 3 runs (74 atoms, 18 k-points): from 14 s (bands at 61 k-points) to 56 s (bands at 70 k-points) on 16 vCPUs, summing to 87 s.", "r²SCAN+SOC single point with band energies (74 atoms, 18 k-points, with a search for the band edges over many further k-points): 53 s on 16 vCPUs (Intel Xeon).", "Together these used 78 vCPU-minutes.", "Of these, the runs added for a study of the band edges with spin–orbit coupling (methods run: r²SCAN, r²SCAN+SOC) used 54 vCPU-minutes.", "A calculation may also rest on runs that weren't added for it."]}}